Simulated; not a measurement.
{"formula": "Rb3BrClF", "space_group": "P2_1/m", "property": "effective masses", "method": {"name": "r²SCAN+rVV10 without spin–orbit coupling or phonons, as the bare bands' conductivity masses, averaged over each edge's carriers at 300 K", "program": "The DFT code and BoltzTraP2 26.3.1", "known_error": "We have no test on bands as narrow as its holes', whose masses depend strongly on the functional, and whose real carriers often hop as small polarons, while in our tests the electrons' masses of 12 semiconductors were 8% off HSE06's."}, "notes": ["A carrier's mass is the harmonic mean over directions.", "The distance to the next band is the least at one k-point, among the states within 0.1 eV of the edge.", "The remaining notes are on the crystal's structure and ground state.", "The gap of a halide in r²SCAN+rVV10 is typically 25 to 35% too narrow, by our tests."], "values": {"electron_mass_mₑ": 0.43, "electron_masses_by_direction_mₑ": {"at 4° from [101]": 0.42, "across that direction": 0.43}, "electron_density_of_states_mass_mₑ": 0.42, "effective_density_of_conduction_states_at_300_K_per_cm3": 6.9e+18, "conduction_bottom_at": "Γ", "distance_to_the_next_conduction_band_eV": 1.13, "hole_mass_mₑ": 8.0, "hole_masses_by_direction_mₑ": {"along b": 3.1, "at 13° from [101]": 28, "at 8° from [10−1]": 46}, "hole_density_of_states_mass_mₑ": 7.7, "effective_density_of_valence_states_at_300_K_per_cm3": 5.3e+20, "valence_top_at": "Γ", "distance_to_the_next_valence_band_eV": 0.0}, "structure": {"cell": {"a": 7.729, "b": 4.606, "c": 11.131, "beta": 102.16}, "sites": [["Rb", "2e", 0.0423, 0.25, 0.1749], ["Rb", "2e", 0.2037, 0.25, 0.5285], ["Rb", "2e", 0.5637, 0.25, 0.1863], ["Br", "2e", 0.6576, 0.25, 0.6732], ["Cl", "2e", 0.2404, 0.25, 0.9424], ["F", "2e", 0.8744, 0.25, 0.3629]], "relaxed_in": "r²SCAN+rVV10", "starting_structure": "a calculated one from the Alexandria database"}, "ground_state": {"method": "r²SCAN+rVV10", "program": "dft", "energy_above_hull_meV_per_atom": 27, "magnetic_order": "none"}, "run_times": {"this_property": ["r²SCAN+rVV10 single point with band energies, 5 runs (12 atoms, 24 k-points): from 11 s (bands at 164 k-points) to 28 s (bands at 320 k-points) on 16 vCPUs (Intel Xeon), summing to 84 s.", "BoltzTraP2, band interpolation and Boltzmann transport (12 atoms, 7 bands, 331 irreducible k-points): 4 s on 4 vCPUs (AMD EPYC).", "Together these used 23 vCPU-minutes."]}}